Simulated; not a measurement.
{"formula": "ScSI", "space_group": "Pmmn", "property": "relaxed structure and ground state", "method": {"name": "SCAN", "program": "VASP 6.6.1", "in_general": "The crystal is relaxed with density functional theory in VASP, a plane-wave PAW code, using SCAN, a meta-GGA functional, with spin. DFT starts from a learned potential's guess (PET-MAD or PET-OMat) where that lies near the starting structure, and from the starting structure too where the guess goes far. A few collinear magnetic orders are tried wherever a moment survives, and the relaxation keeps the starting symmetry unless such an order lowers it. All this is at 0 K, for perfectly ordered crystals, without zero-point energy, spin–orbit coupling, a Hubbard U or long-range dispersion forces. VASP gives the energies, forces and stresses, and our own optimiser moves the atoms and the cell, with the stress corrected for the finite cutoff.", "caveats": ["Spin–orbit coupling, which is left out, may narrow this gap. In our tests on 207 iodides, pooled over methods from PBE and r²SCAN to hybrids and G₀W₀, it took 0.2 eV off the gap in the median, and up to 0.5."]}, "structure": {"origin_choice": 2, "cell": {"a": 3.915, "b": 5.072, "c": 9.276}, "sites": [["Sc", "2a", 0.25, 0.25, 0.1086], ["S", "2b", 0.25, 0.75, 0.0725], ["I", "2b", 0.25, 0.75, 0.6628]], "relaxed_in": "SCAN", "starting_structure": "a calculated one, made by putting other elements into a structure from the Materials Project or the Crystallography Open Database and relaxing it with the learned potential PET-OMat", "before_relaxation": {"space_group": "Pmmn", "origin_choice": 2, "cell": {"a": 3.927, "b": 5.105, "c": 10.147}, "sites": [["Sc", "2a", 0.25, 0.25, 0.0992], ["S", "2b", 0.25, 0.75, 0.0671], ["I", "2b", 0.25, 0.75, 0.6909]]}}, "values": {"volume_Å3_per_atom": 30.7, "density_g_per_cm3": 3.68, "formation_energy_eV_per_atom": -1.863, "band_gap_eV": 2.07, "least_direct_gap_eV": 2.09, "magnetic_order": "none"}, "notes_on_the_results": {"notes": ["Relaxed ScSI: space group Pmmn, 6 atoms in the primitive cell, 30.70 Å³ per atom, 3.68 g/cm³", "Neighbours: Sc has 4 S (2 at 2.56 and 2 at 2.58 Å) and 2 I at 2.89 Å [ScS₄I₂ octahedron, angles 85 to 99°]. S has 4 Sc (2 at 2.56 and 2 at 2.58 Å). I has 2 Sc at 2.89 Å (85° apart). The shortest Sc–Sc distance is 3.78 Å.", "The strongest bonds, judged by their lengths, form layers, and the shortest contact between those is I–I at 4.40 Å.", "DFT ends in this structure both from the starting structure and from a learned potential's guess.", "Formation energy: −1.863 eV per atom, from hcp Sc (space group P6_3/mmc, ferromagnetic in SCAN, unlike the real metal), orthorhombic S₈ (space group Fddd) and solid I₂ (space group Cmce).", "Magnetism: no moments survive from a start with parallel spins.", "Band gap (SCAN): 2.07 eV, indirect, from Γ to a point near k = (0.17, 0, 0.5). The least direct gap is 2.09 eV, at Γ. Spin–orbit coupling, which is left out, may narrow this gap. In our tests on 207 iodides, pooled over methods from PBE and r²SCAN to hybrids and G₀W₀, it took 0.2 eV off the gap in the median, and up to 0.5. Here k is in the reciprocal axes of the conventional cell."]}, "run_times": {"this_calculation": ["VASP, SCAN single point, 2 runs (6 atoms, 24 k-points, spin-polarised, light settings): 93 s to 1.7 min each on 4 vCPUs (AMD EPYC).", "The learned potential PET-OMat, finite-difference Hessian to precondition DFT's relaxation, 4 runs (6 atoms): 10 to 11 s each on 4 vCPUs (AMD EPYC), summing to 41 s.", "VASP, SCAN relaxation, 3 runs (6 atoms): from 3.3 min (16 k-points, 5 steps) to 5.9 min (24 k-points, 7 steps) on 4 vCPUs (AMD EPYC), summing to 14 min.", "VASP, SCAN relaxation (6 atoms, 120 k-points, 3 steps): 2.0 min on 16 vCPUs (Intel Xeon).", "VASP, SCAN single point with band energies (6 atoms, 60 k-points, bands at 119 k-points): 4.7 min on 4 vCPUs (AMD EPYC).", "Together these used 2.0 vCPU-hours."]}}